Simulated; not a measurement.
{"material": "A free film of polar orthorhombic (Pca2₁) HfO2 with (001) faces, 6 layers of cations thick, in a 1×2 cell, at its crystal's own lattice, with 2 × (OH⁻ added on the polarisation's positive face and H⁺ added on its negative one) in the cell, doped with 1 × (1 Ti for Hf) in the cell", "series": ["A free film of HfO2, 6 layers of cations thick, with 4 in each, at its crystal's own lattice, doped with 1 × (1 Ti for Hf) in the cell. What changes is the phase and its face.", "A free film of polar orthorhombic (Pca2₁) HfO2 with (001) faces, 6 layers of cations thick, in a 1×2 cell, at its crystal's own lattice, with 2 × (OH⁻ added on the polarisation's positive face and H⁺ added on its negative one) in the cell, doped with 1 × (a dopant's neutral group) in the cell. What changes is the dopant.", "A free film of a compound in the phase polar orthorhombic (Pca2₁) with (001) faces, 6 layers of cations thick, in a 1×2 cell, at its crystal's own lattice, with 2 × (OH⁻ added on the polarisation's positive face and H⁺ added on its negative one) in the cell, doped with 1 × (1 Ti for the host's cation) in the cell. What changes is the compound."], "method": "Plane-wave PAW DFT in VASP 6.6.1, with static nuclei and a 600 eV cutoff, on a neutral periodic film of Hf23TiO50H4 with 14 Å of vacuum and a dipole correction. It was cut from the crystal's r²SCAN+rVV10 structure (indexed on a cell of 5.225, 5.015 and 5.038 Å at 90.0°, 90.0° and 90.0°), with a face of 5.015 × 10.449 Å at 90.0°. Energies are on a 2×1 k-mesh that is shifted off Γ. Levels are on a 2×1 one with Γ, which can miss a band's edge, and so are HSE06's energies, as differences from r²SCAN+rVV10's. One-shot HSE06 is HSE06's energy and levels on r²SCAN+rVV10's orbitals, without self-consistency. There is no vibrational energy, substrate or electrode. The cell has 24 cation sites, 4 in each layer, so the dopants aren't dilute. At each depth the learned potential PET-MAD, with an electrostatic term of ours, searched their sites and surroundings, from the undoped film's r²SCAN+rVV10 structure. The dopants stay in the named layers of cations, or for an anion beside them, and anything that only balances their charge may lie about a layer further. The middle is only 2 layers under a face's, so it isn't the bulk. It is both central layers, which dopants may share, so the sign of the vacuum's step there can depend on which the search took. The faces' water and hydroxyls start as in the undoped film. Their protons may move, and their O may be replaced or taken, but they weren't otherwise searched again. A vacancy is the undoped film's site that ends empty, so one at an adsorbed water's or hydroxyl's place means that this has filled the vacancy in the lattice. r²SCAN+rVV10 relaxed the lowest few, with every atom free and steps from PET-MAD, and the other functionals' values are single points on the lowest that keeps the phase, or failing that the lowest. For the solution energy the undoped film takes up 1 cation of rutile TiO2 and gives off 1 cation of monoclinic HfO2. By our own mark, a doped film keeps its phase if the bonds of the half of its cations that lie furthest from the dopants are, as vectors, within 0.16 Å of the undoped film's on average.", "known_errors": ["r²SCAN+rVV10's segregation energies, against 4 estimated from annealed surfaces (Y in ZrO2 and Al2O3, Ca in MgO and Mg in Al2O3): 143% off on average (our mark is 50%), and 3 are too large in size; 4 of 4 have the right sign. This missed our marks. Their trends across dopants, and the solution energies, are unchecked.", "The crystals' ionisation energies in HSE06, one-shot or self-consistent, against 9 from photoemission on oxides and GaN: 7% off on average (our mark is 10%), and 3 are too large in size; the changes between them are 71% off (mark 50%), and 24 of 27 go the right way. This missed our marks.", "A search with twice the effort, from another seed, found a lower form, by over 0.05 eV a cell, in 3 of 35 of the dopants' depths that keep their phase. The largest gain was 1.05 eV a cell, or 70% of their mean solution energy.", "With hydrogen on the faces, the levels depend on which of several nearly tied arrangements is lowest. In 33 of our first 94 watered films with several forms, those within 0.1 eV of each other differed by over 0.5 eV in the vacuum's step, and by up to 1.9 eV, or 30% of an ionisation energy.", "In PBEsol, Quantum ESPRESSO's energies for each area differ from VASP's by 1.1% on average, in 82 of our bare films.", "On average over the 348 of our bare HfO2 films that had both, one-shot HSE06 differs from self-consistent HSE06 by 0.3% in the energy for each area, +0.05 eV (+0.6%) in the ionisation energy and +0.13 eV (+2.5%) in the gap.", "Another code, our DFT code, with its own PAW files, puts the polar, antipolar and tetragonal crystals' r²SCAN+rVV10 energies over the monoclinic's within 2.1 meV per cation of VASP's, and within 3.5%.", "A dopant's own empty level may be further off. One-shot gaps are wider than self-consistent ones by 10% in TiO2, 32% in CeO2, and within 5% of them in our other compounds that had both.", "A doped film often has several nearly tied forms, and which is lowest can change the vacuum's step by 1 eV, or as much as its whole size."], "thickness_at_the_crystal's_density_nm": 1.51, "the_polarisation's_positive_face": "bottom", "segregation_energy_eV_per_Ti": {"about": "The film's energy with the dopants there, over that with them in its middle.", "in the top layer": {"r²SCAN+rVV10": -0.63, "r²SCAN": -0.63, "PBEsol": -0.598, "LDA": -0.593, "one-shot HSE06": -0.696, "methods_agree_on_the_sign": "yes"}, "in the bottom layer": {"r²SCAN+rVV10": -0.989, "r²SCAN": -0.971, "PBEsol": -0.931, "LDA": -0.972, "one-shot HSE06": -0.995, "methods_agree_on_the_sign": "yes"}}, "about_the_edges": "Against the vacuum beside each face. The film's own edges are its last filled and first empty levels, wherever in the film they lie.", "the_undoped_film's_own_edges_eV": {"r²SCAN+rVV10": {"top": {"ionisation_energy": 5.83, "electron_affinity": 1.64}, "bottom": {"ionisation_energy": 6.91, "electron_affinity": 2.72}, "gap": 4.19}, "one-shot HSE06": {"top": {"ionisation_energy": 6.58, "electron_affinity": 1.32}, "bottom": {"ionisation_energy": 7.66, "electron_affinity": 2.4}, "gap": 5.26}}, "about_the_sites": "Coordinations are Hoppe's effective ones, with their weighted bond lengths, and charges are Bader's.", "with_the_dopants": {"in the top layer": {"search": "PET-MAD relaxed 354 starts, of which 0 left the phase, and r²SCAN+rVV10 relaxed 4. Of PET-MAD's starts, 6 came from the forms that like dopants or hosts take. The others ended +0.05, +0.09 and +0.09 eV from this one.", "r²SCAN+rVV10_change_in_the_bonds_far_from_them_A": 0.0, "that_change_in_each_layer_from_the_top_A": [0.1, 0.05, 0.01, 0.0, 0.0, 0.0], "solution_energy_eV_per_Ti": {"r²SCAN+rVV10": -0.401, "r²SCAN": -0.399, "PBEsol": -0.401, "LDA": -0.361, "one-shot HSE06": -0.398, "methods_agree_on_the_sign": "yes"}, "change_from_the_undoped_film_in_the_top's_vacuum_over_the_bottom's_eV": {"r²SCAN+rVV10": 0.02, "r²SCAN": 0.02, "PBEsol": 0.02, "LDA": 0.02}, "the_film's_own_edges_eV": {"r²SCAN+rVV10": {"top": {"ionisation_energy": 5.83, "electron_affinity": 2.23}, "bottom": {"ionisation_energy": 6.89, "electron_affinity": 3.29}, "gap": 3.6}, "one-shot HSE06": {"top": {"ionisation_energy": 6.58, "electron_affinity": 1.3}, "bottom": {"ionisation_energy": 7.64, "electron_affinity": 2.36}, "gap": 5.28}}, "r²SCAN+rVV10_sites": [{"what": "Ti", "depth_under_the_top_layer_A": -0.14, "coordination": 4.5, "bond_A": 1.894, "bader_charge_e": 2.27}]}, "in the middle": {"search": "PET-MAD relaxed 182 starts, of which 0 left the phase, and r²SCAN+rVV10 relaxed 3. Of PET-MAD's starts, 8 came from the forms that like dopants or hosts take. The others ended +0.08 and +0.15 eV from this one.", "r²SCAN+rVV10_change_in_the_bonds_far_from_them_A": 0.01, "that_change_in_each_layer_from_the_top_A": [0.02, 0.04, 0.07, 0.03, 0.01, 0.01], "solution_energy_eV_per_Ti": {"r²SCAN+rVV10": 0.23, "r²SCAN": 0.231, "PBEsol": 0.197, "LDA": 0.232, "one-shot HSE06": 0.298, "methods_agree_on_the_sign": "yes"}, "change_from_the_undoped_film_in_the_top's_vacuum_over_the_bottom's_eV": {"r²SCAN+rVV10": 0.0, "r²SCAN": 0.0, "PBEsol": 0.0, "LDA": 0.01}, "the_film's_own_edges_eV": {"r²SCAN+rVV10": {"top": {"ionisation_energy": 5.79, "electron_affinity": 2.28}, "bottom": {"ionisation_energy": 6.86, "electron_affinity": 3.35}, "gap": 3.51}, "one-shot HSE06": {"top": {"ionisation_energy": 6.53, "electron_affinity": 1.31}, "bottom": {"ionisation_energy": 7.61, "electron_affinity": 2.38}, "gap": 5.23}}, "r²SCAN+rVV10_sites": [{"what": "Ti", "depth_under_the_top_layer_A": 5.06, "coordination": 5.3, "bond_A": 1.978, "bader_charge_e": 2.33}]}, "in the bottom layer": {"search": "PET-MAD relaxed 351 starts, of which 0 left the phase, and r²SCAN+rVV10 relaxed 2. Of PET-MAD's starts, 3 came from the forms that like dopants or hosts take. The others ended +0.33 eV from this one.", "r²SCAN+rVV10_change_in_the_bonds_far_from_them_A": 0.0, "that_change_in_each_layer_from_the_top_A": [0.0, 0.0, 0.0, 0.01, 0.03, 0.09], "solution_energy_eV_per_Ti": {"r²SCAN+rVV10": -0.76, "r²SCAN": -0.74, "PBEsol": -0.734, "LDA": -0.74, "one-shot HSE06": -0.698, "methods_agree_on_the_sign": "yes"}, "change_from_the_undoped_film_in_the_top's_vacuum_over_the_bottom's_eV": {"r²SCAN+rVV10": 0.11, "r²SCAN": 0.11, "PBEsol": 0.11, "LDA": 0.11}, "the_film's_own_edges_eV": {"r²SCAN+rVV10": {"top": {"ionisation_energy": 5.86, "electron_affinity": 2.23}, "bottom": {"ionisation_energy": 6.83, "electron_affinity": 3.19}, "gap": 3.63}, "one-shot HSE06": {"top": {"ionisation_energy": 6.61, "electron_affinity": 1.38}, "bottom": {"ionisation_energy": 7.58, "electron_affinity": 2.35}, "gap": 5.23}}, "r²SCAN+rVV10_sites": [{"what": "Ti", "depth_under_the_top_layer_A": 12.23, "coordination": 4.1, "bond_A": 1.864, "bader_charge_e": 2.26}]}}, "r²SCAN+rVV10_structure_with_the_dopants_in_the_bottom_layer": {"cell_A": [[5.015, 0.0, 0.0], [0.0, 10.449, 0.0], [0.0, 0.0, 30.4]], "fractional_positions": {"H": "0.4266 0.6383 0.7700; 0.4723 0.1214 0.7698; 0.6811 0.4570 0.2425; 0.2997 0.1805 0.2300", "O": "0.9713 0.9002 0.7399; 0.4462 0.6603 0.7395; 0.4559 0.1076 0.7386; 0.4998 0.3823 0.7372; 0.9119 0.6704 0.6805; 0.9426 0.1663 0.6800; 0.0455 0.4201 0.6795; 0.4899 0.8684 0.6673; 0.9863 0.9056 0.6570; 0.4499 0.6103 0.6560; 0.4629 0.1155 0.6557; 0.5345 0.3636 0.6543; 0.9236 0.5692 0.5954; 0.0801 0.3137 0.5940; 0.9429 0.0694 0.5901; 0.0775 0.8090 0.5875; 0.5565 0.8820 0.5772; 0.5497 0.3803 0.5739; 0.4671 0.6327 0.5736; 0.4697 0.1308 0.5730; 0.0887 0.4376 0.5136; 0.9298 0.1849 0.5106; 0.0899 0.9355 0.5097; 0.9412 0.6815 0.5087; 0.5516 0.3677 0.4916; 0.4646 0.1167 0.4907; 0.5598 0.8677 0.4904; 0.4734 0.6180 0.4901; 0.0885 0.3123 0.4329; 0.1040 0.8075 0.4293; 0.9285 0.0609 0.4291; 0.9238 0.5592 0.4287; 0.5427 0.3810 0.4096; 0.4619 0.1272 0.4085; 0.4646 0.6298 0.4064; 0.5675 0.8784 0.4049; 0.8946 0.2031 0.3547; 0.1056 0.9404 0.3534; 0.9302 0.6906 0.3515; 0.0814 0.4430 0.3505; 0.4312 0.1264 0.3276; 0.5297 0.3692 0.3273; 0.4691 0.6222 0.3201; 0.5573 0.8701 0.3180; 0.8777 0.0605 0.2863; 0.0778 0.8186 0.2732; 0.0492 0.3120 0.2709; 0.9147 0.5780 0.2696; 0.5300 0.3981 0.2442; 0.4252 0.1207 0.2429", "Hf": "0.1890 0.7831 0.7033; 0.7476 0.0071 0.6982; 0.6851 0.5039 0.6969; 0.2947 0.2653 0.6965; 0.7456 0.7384 0.6194; 0.7393 0.2290 0.6138; 0.2668 0.4853 0.6134; 0.2675 0.9790 0.6132; 0.7369 0.5176 0.5328; 0.2759 0.2646 0.5318; 0.7437 0.0150 0.5312; 0.2788 0.7647 0.5306; 0.2703 0.4845 0.4512; 0.7366 0.2296 0.4495; 0.7517 0.7322 0.4484; 0.2768 0.9804 0.4480; 0.2604 0.2658 0.3707; 0.7194 0.5117 0.3675; 0.3033 0.7691 0.3651; 0.7428 0.0235 0.3639; 0.2369 0.9920 0.2889; 0.2335 0.4710 0.2876; 0.6993 0.2347 0.2850", "Ti": "0.8095 0.7281 0.2963"}}, "run_times": ["a crystal's r²SCAN+rVV10 relaxation in VASP, with steps from PET-MAD, 2 runs (6 to 12 atoms): 218 to 430 s each on 8 vCPUs (AMD EPYC).", "a search of the faces with the learned potential PET-MAD, 4 runs (36 to 78 atoms): 380 to 760 s each on 16 vCPUs (AMD EPYC, Intel Xeon).", "a film's r²SCAN+rVV10 relaxation in VASP, with steps from PET-MAD, 13 runs (78 atoms): 578 to 2,239 s each on 16 vCPUs (AMD EPYC, Intel Xeon).", "a search of the dopants' sites with the learned potential PET-MAD, 10 runs (78 atoms): 132 to 285 s each on 32 vCPUs (AMD EPYC, Intel Xeon).", "a search of the dopants' sites with the learned potential PET-MAD, 8 runs (78 atoms): 26 to 114 s each on 8 vCPUs (AMD EPYC, Intel Xeon).", "a film's single points in VASP, in r²SCAN+rVV10, r²SCAN, PBEsol and the LDA, with Bader's charges by critic2, 4 runs (78 atoms): 1,453 to 2,176 s each on 16 vCPUs (AMD EPYC, Intel Xeon).", "a film's one-shot HSE06 single point in VASP, after one in r²SCAN+rVV10, 4 runs (78 atoms): 570 to 1,000 s each on 32 vCPUs (AMD EPYC).", "a crystal's single points in VASP, in r²SCAN+rVV10, r²SCAN, PBEsol and the LDA, with Bader's charges by critic2, 2 runs (6 to 24 atoms): 170 to 327 s each on 8 vCPUs (AMD EPYC).", "a crystal's one-shot HSE06 single point in VASP, after one in r²SCAN+rVV10, 3 runs (6 to 24 atoms): 135 to 206 s each on 8 vCPUs (AMD EPYC).", "a crystal's r²SCAN+rVV10 relaxation in VASP, with steps from PET-MAD (12 atoms): 473 s on 16 vCPUs (AMD EPYC).", "a crystal's single points in VASP, in r²SCAN+rVV10, r²SCAN, PBEsol and the LDA, with Bader's charges by critic2 (12 atoms): 176 s on 16 vCPUs (AMD EPYC)."]}